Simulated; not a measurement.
{"formula": "LiV(HPO4)(PO4)", "space_group": "P2_1", "property": "refractive index and optical absorption", "method": {"name": "r²SCAN+U by independent particles, moved to HSE06's gap, without excitons, local fields, phonons or spin–orbit coupling", "program": "dft", "known_error": "We have no test on magnets, and in our tests on 54 other crystals with direct gaps over 1.2 eV, it missed the refractive index measured below the gap by 3% on average."}, "notes": ["The onsets share the error of HSE06's gap. In our tests on seven magnetic oxides of Ti or V, HSE06's gap was 0.9 to 2.2 eV wider than the measured one.", "Coordinates of k are in the reciprocal axes of the conventional cell.", "The remaining notes are on the crystal's structure and ground state.", "r²SCAN+U can choose the wrong magnetic order, or give one to a crystal that really has none.", "A U can give moments to a compound with one d electron that really has none, as it does the metal SrVO₃, and VO₂, whose ions really pair."], "caution": "Some of these results are doubtful; see the notes after them.", "values": {"refractive_index_at_long_wavelengths": 1.85, "electronic_permittivity": 3.41, "refractive_index_at_589_nm": 1.91, "refractive_index_at_589_nm_by_polarisation": {"at 14° from c": 1.82, "along b": 1.86, "at 29° from a": 2.04}, "birefringence_at_long_wavelengths": 0.173, "birefringence_at_589_nm": 0.213, "abbe_number": null, "onset_of_direct_absorption_at_1_per_μm_eV": 2.98, "onset_above_band_gap_eV": 0.24, "onset_of_direct_absorption_at_10_per_μm_eV": 3.94, "direct_absorption_at_589_nm_per_μm": 0, "efficiency_of_an_ideal_solar_cell_0.5_μm_thick_by_direct_absorption_percent": 4.7}, "structure": {"cell": {"a": 4.817, "b": 7.884, "c": 7.365, "beta": 104.92}, "sites": [["Li", "2a", 0.1494, 0, 0.103], ["V", "2a", 0.2621, 0.6202, 0.2662], ["H", "2a", 0.2957, 0.6374, 0.7667], ["P", "2a", 0.116, 0.9653, 0.4841], ["P", "2a", 0.373, 0.2832, 0.0063], ["O", "2a", 0.0109, 0.5588, 0.6955], ["O", "2a", 0.0773, 0.452, 0.3805], ["O", "2a", 0.1098, 0.1788, 0.9005], ["O", "2a", 0.2123, 0.7882, 0.4425], ["O", "2a", 0.2718, 0.4547, 0.0598], ["O", "2a", 0.3912, 0.063, 0.6005], ["O", "2a", 0.4117, 0.8026, 0.1136], ["O", "2a", 0.495, 0.1773, 0.1863]], "relaxed_in": "r²SCAN+U (U = 1 eV on V)", "starting_structure": "a calculated one from the Alexandria database"}, "ground_state": {"method": "r²SCAN+U", "program": "dft", "energy_above_hull_meV_per_atom": 22, "magnetic_order": "ferromagnetic"}, "notes_on_the_results": {"notes": ["Every transition is moved up by 1.59 eV, which makes the least direct gap 2.73 eV, as in HSE06. That is also its band gap.", "The transition across r²SCAN+U's least direct gap, at the zone-boundary point k = (0.5, 0, −0.5), is forbidden or nearly so: its Kane energy 2|p|²/m is under 0.01 eV. No transition at that point up to 3.0 eV higher has a mean Kane energy of 1 eV.", "The polarisations' onsets lie close together: their spread, from where one reaches 1 per μm to where all do, is 0.05 eV.", "Up to 10 eV, the mean ε₂, smoothed by 0.1 eV, has peaks of 0.48 at 3.1 eV, 2.4 at 5.2 eV and 2.0 at 6.9 eV.", "The mean index rises by 0.0619 from 656 to 486 nm, for an Abbe number of 14.7, which doesn't count, since the crystal absorbs at or near those wavelengths.", "Sunlight (AM1.5G) offers 3.7 mA/cm² above the band gap of 2.73 eV, of which a film 500 nm thick on a mirror, with no reflection at its front, absorbs 2.1. With only the radiative loss of a perfect absorber with that gap, a film's efficiency would be 4.7%. That is as uncertain as the absorption near the edge.", "The shift exceeds the gap that it corrects, so the strength of the absorption near the edge is uncertain. Where that absorption is strong, the index is uncertain too, even at long wavelengths. In a magnet one shift for all transitions is crude, and those within an ion's own shell, which colour many such crystals, are missing."]}, "run_times": {"this_property": ["HSE06 single point with band energies (26 atoms, 36 k-points, bands at 8 k-points, spin-polarised): 67 s on 16 vCPUs (AMD EPYC).", "r²SCAN+U single point with independent-particle optics (26 atoms, 144 k-points, 151 bands, k·p interpolation between the k-points, spin-polarised): 2.1 min on 16 vCPUs (Intel Xeon).", "r²SCAN+U single point with independent-particle optics (26 atoms, 144 k-points, 1 k-point for the optics, 42 empty bands, spin-polarised): 1.8 min on 16 vCPUs (Intel Xeon).", "Together these used 81 vCPU-minutes."]}}